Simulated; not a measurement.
{"material": "amorphous Zr₄₅Si₂₉Ti₂₀Mo₆", "family": "amorphous metals", "design": {"base": "Zr", "second": "Ti", "second_percent": 20, "third": "Mo", "third_percent": 6, "fourth": "Si", "fourth_percent": 29}, "nominal_atomic_percent": {"Mo": 6.0, "Si": 29.0, "Ti": 20.0, "Zr": 45.0}, "method": "One cell of this glass, which learned potentials quenched from the melt and DFT then relaxed. One cell's values scatter about the glass's. So fast a quench leaves more disorder than a real glass has, and the composition may really crystallise or unmix. VASP then calculated the cells in r²SCAN at one k-point, without spin. A cell counts as relaxed if no force is over 0.15 eV/Å. For the moduli, our DFT code relaxed the atoms of this cell further, to a tolerance of 0.01 eV/Å, in r²SCAN at one k-point, at VASP's volume and with spin treated as in VASP. No atom moved by more than 0.04 Å. Our DFT code then relaxed the atoms again under each of six strains, at ±1%. A cell gives no moduli if an atom then moves by over 0.15 Å. One k-point is coarse for a metal, so a finer mesh could move the moduli either way. The moduli are Voigt's averages, an upper bound. Neighbours are counted within the mean of their solid-angle shells, and their means are over the atoms. The mean bond length averages each kind of bond's median. The formation energy is from the elements' crystals and molecules, whose runs had their own cutoff and k-meshes, with no correction.", "check_against_measurements": {"summary": "Against measurements on amorphous metals, this method's mean error, and its root-mean-square error in a change, were: density 3% high and 9% (31 cases); Young's modulus 9% low and 17% (58 cases, and 2 with no value). Over amorphous materials of all sorts, they were 1% high and 2% for 50 bond lengths, and 1% high and 13% for 53 coordination numbers. No formation energy or thermal conductivity was compared. Magnetisations were compared almost only for alloys rich in Fe, Co and Ni. The spins start parallel, so a dilute alloy can keep a moment here and really be no ferromagnet, as Co₄₅Y₅₅ did, with 0.12 T. Moduli for which DFT relaxed the atoms under strain, as here, weren't compared with measurements. In those that were, a learned potential proposed how the atoms shift, which relaxes them less fully, and so gives stiffer values. So this record's method is probably further below measured moduli, on average, than that comparison shows.", "properties": {"density": {"bar": "missed, with an error in a change of 9%, against a bar of 5.5% and 80% for predicting no change", "least_change_taken_as_resolved": "10%"}, "Young's modulus": {"bar": "unchecked", "least_change_taken_as_resolved": "22%"}}}, "atoms_in_the_cell": {"Mo": 6, "Si": 29, "Ti": 20, "Zr": 45}, "density_g_per_cm3": 5.747, "youngs_modulus_gpa": 122.915, "mean_coordination": 12.06, "mean_bond_length_angstrom": 2.993, "formation_energy_ev_per_atom": -0.475, "bulk_modulus_gpa": 123.989, "shear_modulus_gpa": 46.043, "failures": [], "structure_from_the_learned_potential": {"cubic_cell_side_angstrom": 12.313, "positions_angstrom": {"Mo": [[0.133, 7.373, 6.621], [9.642, 8.216, 3.301], [3.902, 3.42, 11.16], [2.933, 2.627, 8.526], [11.34, 2.129, 10.911], [6.255, 8.188, 11.629]], "Si": [[0.833, 9.956, 6.419], [2.466, 9.455, 2.21], [10.873, 10.515, 3.068], [7.342, 4.716, 1.302], [11.845, 1.563, 0.975], [8.513, 2.417, 4.809], [11.389, 3.593, 8.86], [11.484, 6.775, 2.272], [0.414, 2.762, 5.335], [1.519, 1.255, 10.134], [4.576, 0.619, 7.82], [1.956, 6.518, 5.02], [8.092, 2.294, 7.278], [8.9, 0.881, 10.91], [10.344, 9.34, 11.318], [10.833, 4.645, 11.133], [2.207, 4.203, 0.791], [4.732, 7.037, 1.134], [4.732, 1.852, 0.764], [3.79, 5.038, 9.188], [7.73, 6.979, 4.537], [10.234, 8.061, 7.77], [2.821, 9.354, 9.338], [7.742, 10.854, 6.574], [6.903, 9.541, 9.12], [9.062, 5.944, 7.749], [5.125, 3.221, 5.083], [11.687, 11.589, 7.688], [5.771, 11.987, 3.142]], "Ti": [[3.011, 8.618, 11.994], [1.867, 6.862, 9.228], [7.948, 10.423, 11.263], [6.557, 5.809, 8.391], [2.049, 1.685, 0.21], [7.787, 8.186, 6.986], [10.117, 1.353, 8.688], [8.834, 9.463, 1.365], [10.178, 6.758, 5.498], [2.019, 11.106, 11.274], [7.202, 7.305, 1.942], [0.41, 1.732, 7.832], [2.66, 8.272, 6.869], [4.078, 1.587, 3.268], [11.445, 6.111, 8.895], [3.335, 6.059, 11.534], [5.611, 7.501, 6.093], [4.698, 4.383, 1.213], [6.559, 2.769, 11.578], [12.189, 5.167, 4.244]], "Zr": [[11.799, 11.786, 10.437], [9.454, 6.454, 0.388], [10.397, 3.758, 6.412], [11.914, 4.245, 1.298], [6.825, 9.6, 4.368], [5.678, 9.69, 1.509], [9.667, 0.402, 6.212], [6.969, 0.196, 0.553], [10.355, 9.804, 5.781], [4.924, 10.438, 10.715], [8.677, 3.872, 9.542], [8.557, 12.003, 3.461], [2.809, 4.275, 3.846], [0.202, 12.235, 5.088], [7.353, 4.671, 6.034], [4.003, 8.026, 3.946], [3.695, 11.687, 1.185], [0.513, 8.718, 4.045], [7.128, 0.215, 8.903], [10.749, 2.025, 3.412], [1.254, 4.68, 7.152], [5.646, 3.04, 8.342], [0.052, 9.137, 9.131], [4.147, 5.386, 6.518], [4.859, 7.67, 9.093], [6.25, 5.537, 11.252], [9.218, 4.95, 3.279], [4.325, 0.848, 10.552], [6.276, 0.767, 5.638], [9.45, 10.501, 8.802], [8.649, 7.553, 9.969], [0.848, 11.691, 2.079], [12.165, 9.184, 0.976], [5.041, 10.29, 7.217], [1.376, 2.095, 2.938], [1.217, 4.153, 10.4], [9.253, 2.805, 0.623], [2.139, 11.701, 8.144], [6.764, 2.512, 2.755], [3.253, 11.019, 4.491], [5.634, 5.483, 3.558], [10.147, 11.838, 0.698], [2.943, 1.798, 5.945], [1.982, 6.674, 2.019], [0.151, 6.901, 11.611]]}}, "structure_relaxed_by_dft": {"cubic_cell_side_angstrom": 12.308, "positions_angstrom": {"Mo": [[0.106, 7.342, 6.62], [9.569, 8.266, 3.284], [3.951, 3.444, 11.136], [2.882, 2.569, 8.478], [11.28, 2.134, 10.883], [6.228, 8.158, 11.641]], "Si": [[0.892, 9.959, 6.428], [2.425, 9.453, 2.288], [10.9, 10.475, 3.11], [7.392, 4.722, 1.385], [11.849, 1.543, 0.927], [8.526, 2.477, 4.836], [11.38, 3.644, 8.851], [11.393, 6.695, 2.426], [0.249, 2.569, 5.413], [1.548, 1.249, 10.175], [4.588, 0.63, 7.766], [1.936, 6.453, 4.986], [8.072, 2.36, 7.281], [8.899, 0.739, 10.952], [10.332, 9.325, 11.368], [10.832, 4.674, 11.14], [2.203, 4.315, 0.674], [4.69, 7.023, 1.139], [4.793, 1.853, 0.716], [3.742, 5.01, 9.096], [7.729, 6.965, 4.517], [10.231, 8.085, 7.742], [2.776, 9.327, 9.361], [7.845, 10.947, 6.47], [6.902, 9.493, 9.162], [9.016, 6.02, 7.712], [5.105, 3.252, 5.013], [11.738, 11.581, 7.724], [5.754, 11.948, 3.234]], "Ti": [[2.885, 8.641, 12.033], [1.861, 6.845, 9.194], [7.963, 10.44, 11.275], [6.496, 5.821, 8.431], [2.126, 1.77, 0.266], [7.795, 8.258, 6.944], [10.026, 1.411, 8.758], [8.684, 9.478, 1.392], [10.192, 6.772, 5.453], [2.084, 11.186, 11.244], [7.151, 7.288, 1.958], [0.377, 1.726, 7.903], [2.661, 8.244, 6.873], [4.107, 1.593, 3.213], [11.445, 6.153, 8.906], [3.427, 6.092, 11.419], [5.624, 7.497, 6.043], [4.709, 4.388, 1.158], [6.583, 2.723, 11.429], [12.21, 4.96, 4.242]], "Zr": [[11.789, 11.783, 10.528], [9.501, 6.572, 0.394], [10.368, 3.861, 6.415], [11.92, 4.221, 1.322], [6.862, 9.597, 4.316], [5.552, 9.707, 1.519], [9.839, 0.582, 6.307], [6.97, 0.127, 0.652], [10.37, 9.857, 5.807], [4.9, 10.393, 10.731], [8.677, 4.008, 9.51], [8.65, 11.965, 3.625], [2.753, 4.244, 3.632], [0.166, 12.127, 5.007], [7.308, 4.718, 6.028], [3.957, 7.994, 3.953], [3.702, 11.683, 1.187], [0.494, 8.641, 4.113], [7.143, 0.2, 8.886], [10.724, 2.003, 3.36], [1.218, 4.601, 7.1], [5.626, 3.062, 8.35], [0.032, 9.135, 9.126], [4.125, 5.413, 6.467], [4.817, 7.676, 9.01], [6.434, 5.585, 11.35], [9.286, 4.934, 3.294], [4.357, 0.84, 10.498], [6.316, 0.819, 5.638], [9.429, 10.512, 8.811], [8.687, 7.561, 9.933], [0.824, 11.644, 1.938], [12.087, 9.063, 1.048], [5.106, 10.295, 7.214], [1.341, 1.985, 3.007], [1.228, 4.118, 10.356], [9.223, 2.812, 0.571], [2.155, 11.697, 8.169], [6.796, 2.469, 2.772], [3.287, 10.984, 4.501], [5.608, 5.491, 3.532], [10.14, 11.792, 0.776], [2.932, 1.8, 5.908], [1.964, 6.683, 1.998], [0.24, 6.885, 11.584]]}}, "run_times": ["tight r²SCAN relaxation in our DFT code, 6 runs (100 atoms): 35 to 124 s each on 16 vCPUs (AMD EPYC, Intel Xeon).", "r²SCAN relaxations in our DFT code at a strain of each sign, 26 runs (100 atoms): 68 to 209 s each on 16 vCPUs (AMD EPYC, Intel Xeon)."]}